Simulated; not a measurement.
{"formula": "C3H3LiMnO6", "space_group": "P2_13", "property": "Bader charges", "method": {"name": "r²SCAN+U+rVV10 (U = 1.7 eV on Mn), with Bader's analysis of the density", "program": "our DFT code", "known_error": "In our tests on over 100 crystals, our DFT code's and VASP's mean charges of an element differed by 0.01 e in the median, and by about 0.3 e at most, in perchlorates, where our DFT code's match a calculation with all the electrons."}, "notes": ["A Bader charge is not an oxidation state: in a salt it's usually smaller, and in an alloy it also counts how the atoms share the space.", "Our own script averages the atoms' charges, and gives any maximum of the density on a bond between two like atoms of a non-metal or metalloid to those atoms.", "The remaining notes are on the crystal's structure and ground state.", "In our tests on oxides of divalent Mn or Ni, the gap in r²SCAN with a U was mostly too narrow, by up to 1.8 eV.", "r²SCAN+U+rVV10 can choose the wrong magnetic order, or give one to a crystal that really has none."], "caution": "The crystal's structure or ground state is in some doubt; see the notes after the results.", "structure": {"cell": {"a": 8.658}, "sites": [["Li", "4a", 0.0814, 0.0814, 0.0814], ["Mn", "4a", 0.6125, 0.6125, 0.6125], ["H", "12b", 0.0288, 0.4526, 0.7621], ["C", "12b", 0.0165, 0.2386, 0.4047], ["O", "12b", 0.0512, 0.1223, 0.3258], ["O", "12b", 0.0513, 0.8565, 0.1453]], "relaxed_in": "r²SCAN+U+rVV10 (U = 1.7 eV on Mn)", "starting_structure": "a calculated one from the Materials Cloud three-dimensional crystals database, as copied in the data set Massive Atomic Diversity"}, "values": {"mean_charges_e": {"Li": 0.92, "Mn": 1.61, "H": 0.04, "C": 1.74, "O": -1.31}, "mean_basin_volumes_Å3": {"Li": 3.0, "Mn": 10.2, "H": 7.9, "C": 6.5, "O": 15.9}}, "ground_state": {"method": "r²SCAN+U+rVV10", "program": "our DFT code", "energy_above_hull_meV_per_atom": 141, "magnetic_order": "antiferromagnetic", "kind_of_order_is_decided_in_this_method": false}, "notes_on_the_results": {"notes": ["The basins leave out 6% of the cell, where the density is under 0.001 electrons per bohr³.", "The remaining notes are on the crystal's structure and ground state.", "The magnetic order is undecided, since the lowest states are too close to rank with confidence.", "The gap depends on the order: in r²SCAN+U+rVV10 and on the same k-points, another state, with a net moment of 5.0 μB per formula unit, has a gap that is 0.09 eV narrower."]}, "run_times": {"this_property": ["Our DFT code, r²SCAN+U+rVV10 single point with Bader charges (56 atoms, 54 k-points, spin-polarised): 2.5 min on 16 vCPUs (AMD EPYC)."]}}